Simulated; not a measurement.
{"formula": "C8H12Cl4N4S2Zn", "space_group": "P-1", "property": "relaxed structure and formation energy", "method": {"name": "r²SCAN+rVV10", "program": "dft", "known_error": "On molecular and organic crystals with hydrogen in our tests, none with a Hubbard U, it put 14 formation energies 0.1 eV per atom below their measured enthalpies, and made volumes 5% too small, on average. Its competing phases and elements may have used any of our builds. Put on one zero, their energies agreed within 0.13 meV per atom in nine of ten, but about one magnetic run in fifty ended in another state."}, "notes": ["The hull is built from a list of measured and predicted phases of these elements, in the same method. Most of those were relaxed by a learned potential and then loosely by DFT, which in a few left the potential's cell as it was.", "The formation energy leaves out zero-point energy, which matters with so much hydrogen, and in our tests those of compounds rich in N–H bonds lay 0.06 to 0.19 eV per atom below their measured enthalpies.", "The cohesive energy is relative to free atoms, and not to free molecules.", "An organic compound can lie far above the hull and still keep, since its bonds change only over high barriers.", "The groups are judged by their atoms' distances, and leave out bonds to metals.", "A label such as C1 counts that element's sites, in the structure's order.", "Our list of phases has no other structure of this formula, so none was compared.", "In a crystal of molecules, the gap in r²SCAN+rVV10 was typically 35 to 45% narrower than by G₀W₀ in our tests."], "values": {"formation_energy_eV_per_atom": -0.342, "energy_above_hull_meV_per_atom": 169, "cohesive_energy_eV_per_atom": 4.28, "band_gap_eV": 3.29, "gap_is_direct": false, "least_direct_gap_eV": 3.48, "density_g_per_cm3": 1.88, "volume_Å3_per_atom": 12.41, "magnetic_order": "none", "covalent_groups_of_non_metals_per_formula_unit": {"C8H12N4S2": 1}, "dimensions_of_bonding": 0, "is_polar": false, "nearest_neighbours_Å": {"N–H": 1.02, "C–H": 1.09, "C–N": 1.32, "C–C": 1.35, "C–S": 1.72, "H–Cl": 2.17, "Zn–Cl": 2.25}, "neighbours": {"Zn": "4 Cl at 2.25 to 2.28 Å [ZnCl₄ tetrahedron]", "C1 and C7": "2 N at 1.32 to 1.33 Å (126° apart) and 1 S at 1.72 to 1.73 Å", "C2 and C8": "2 C at 1.35 to 1.48 Å (128° apart) and 1 S at 1.74 to 1.75 Å", "C3 and C6": "2 C at 1.35 to 1.45 Å and 1 N at 1.40 Å", "C4 and C5": "3 H at 1.09 Å and 1 C at 1.48 Å", "N1 and N4": "1 H at 1.02 Å and 2 C at 1.33 to 1.40 Å (C–N–C 114°)", "N2 and N3": "2 H at 1.02 Å (118 to 120° apart) and 1 C at 1.32 Å", "H1 and H12": "1 N at 1.02 Å, facing 1 Cl at 2.54 to 2.66 Å (N–H···Cl 132 to 141°)", "H2 and H9": "1 N at 1.02 Å, facing 1 Cl at 2.32 to 2.38 Å (N–H···Cl 154 to 155°)", "H3, H4, H5, H8, H10 and H11": "1 C at 1.09 Å", "H6 and H7": "1 N at 1.02 Å, facing 1 Cl at 2.17 to 2.23 Å (N–H···Cl 154 to 175°)", "S1 and S2": "2 C at 1.72 to 1.75 Å (91° apart)", "Cl1 and Cl4": "1 Zn at 2.25 to 2.28 Å", "Cl2 and Cl3": "1 H at 2.17 to 2.23 Å (bonded to another atom) and 1 Zn at 2.26 to 2.27 Å"}, "lowest_mixture_of_other_formulas": [{"formula": "NH4Cl", "space_group": "P-43m", "share_of_atoms": 0.581, "formation_energy_eV_per_atom": -0.706, "structure_is_from": "the Materials Project"}, {"formula": "C", "share_of_atoms": 0.258}, {"formula": "ZnCl2", "space_group": "P4_2/nmc", "share_of_atoms": 0.048, "formation_energy_eV_per_atom": -1.424, "structure_is_from": "the Materials Project"}, {"formula": "S", "share_of_atoms": 0.048}, {"formula": "N2", "space_group": "P4_2/mnm", "share_of_atoms": 0.032, "formation_energy_eV_per_atom": -0.047, "structure_is_from": "the Materials Project"}, {"formula": "ZnS", "space_group": "F-43m", "share_of_atoms": 0.032, "formation_energy_eV_per_atom": -0.973, "structure_is_from": "the Materials Project"}], "energy_above_that_mixture_meV_per_atom": 169}, "structure": {"cell": {"a": 8.863, "b": 9.463, "c": 11.675, "alpha": 66.02, "beta": 89.13, "gamma": 61.8}, "sites": [["Zn", "2i", 0.2229, 0.1308, 0.2425], ["C", "2i", 0.1179, 0.2724, 0.7925], ["C", "2i", 0.1287, 0.6427, 0.3666], ["C", "2i", 0.1777, 0.6094, 0.2659], ["C", "2i", 0.2381, 0.6237, 0.4726], ["C", "2i", 0.3374, 0.788, 0.0473], ["C", "2i", 0.3556, 0.5267, 0.2467], ["C", "2i", 0.3664, 0.7175, 0.6961], ["C", "2i", 0.4228, 0.6006, 0.1511], ["N", "2i", 0.0372, 0.6605, 0.176], ["N", "2i", 0.2303, 0.8809, 0.6293], ["N", "2i", 0.27, 0.2159, 0.8614], ["N", "2i", 0.4764, 0.3483, 0.3329], ["H", "2i", 0.0552, 0.6332, 0.0992], ["H", "2i", 0.1232, 0.9177, 0.6685], ["H", "2i", 0.1781, 0.7488, 0.481], ["H", "2i", 0.1985, 0.8601, 0.0468], ["H", "2i", 0.2539, 0.5167, 0.5652], ["H", "2i", 0.2362, 0.9785, 0.5515], ["H", "2i", 0.2733, 0.2461, 0.936], ["H", "2i", 0.3516, 0.7925, 0.9531], ["H", "2i", 0.376, 0.1788, 0.8214], ["H", "2i", 0.3665, 0.5957, 0.4515], ["H", "2i", 0.3946, 0.8609, 0.0622], ["H", "2i", 0.4465, 0.2749, 0.4113], ["S", "2i", 0.0967, 0.2678, 0.6479], ["S", "2i", 0.3598, 0.5579, 0.8338], ["Cl", "2i", 0.0221, 0.0924, 0.1643], ["Cl", "2i", 0.1202, 0.2472, 0.3807], ["Cl", "2i", 0.2698, 0.3323, 0.0823], ["Cl", "2i", 0.4816, 0.8661, 0.345]], "relaxed_in": "r²SCAN+rVV10", "before_relaxation": {"source": "a measured one from the Crystallography Open Database", "space_group": "P-1", "cell": {"a": 8.915, "b": 9.649, "c": 11.736, "alpha": 65.75, "beta": 89.13, "gamma": 62.5}, "sites": [["Zn", "2i", 0.2241, 0.1325, 0.2416], ["C", "2i", 0.1143, 0.2784, 0.7903], ["C", "2i", 0.1324, 0.6365, 0.3667], ["C", "2i", 0.1792, 0.6012, 0.2685], ["C", "2i", 0.243, 0.6131, 0.475], ["C", "2i", 0.3418, 0.7794, 0.0535], ["C", "2i", 0.3552, 0.5195, 0.2475], ["C", "2i", 0.3738, 0.7209, 0.698], ["C", "2i", 0.4236, 0.5932, 0.1553], ["N", "2i", 0.0383, 0.6517, 0.1792], ["N", "2i", 0.2421, 0.8816, 0.6347], ["N", "2i", 0.2658, 0.2213, 0.8587], ["N", "2i", 0.4708, 0.3426, 0.3307], ["H", "2i", 0.0506, 0.6334, 0.1118], ["H", "2i", 0.1531, 0.9039, 0.6702], ["H", "2i", 0.2066, 0.7276, 0.4715], ["H", "2i", 0.2226, 0.8453, 0.061], ["H", "2i", 0.2304, 0.537, 0.5564], ["H", "2i", 0.2524, 0.9589, 0.5646], ["H", "2i", 0.2635, 0.2525, 0.9154], ["H", "2i", 0.3411, 0.7821, 0.9691], ["H", "2i", 0.3569, 0.1821, 0.8269], ["H", "2i", 0.3644, 0.5591, 0.4682], ["H", "2i", 0.4081, 0.8325, 0.0638], ["H", "2i", 0.4395, 0.2785, 0.3941], ["S", "2i", 0.0915, 0.271, 0.648], ["S", "2i", 0.3628, 0.5613, 0.8315], ["Cl", "2i", 0.0248, 0.0887, 0.1697], ["Cl", "2i", 0.1343, 0.2395, 0.3843], ["Cl", "2i", 0.2598, 0.338, 0.078], ["Cl", "2i", 0.4823, 0.8779, 0.3392]]}}, "measured": ["Measured at 120 K: a = 8.915 Å, b = 9.649 Å, c = 11.736 Å, α = 65.75°, β = 89.13° and γ = 62.50° (Hosseinian and Mahjoub, Acta Crystallographica E, 2009; COD 2223888). The relaxed volume is 3.5% smaller. In the measured cell, the relaxed fractional coordinates put every atom but H within 0.13 Å of its measured place, and every H within 0.34 Å. A measured place of H is often rough, above all where it was found with X-rays, which hardly see H and put it too near the atom that it is bonded to."], "notes_on_the_results": {"notes": ["DFT reaches this structure both by itself and after a learned potential has taken the relaxation's first steps. No distortion of lower symmetry was looked for, except any that an order of spins or orbitals brings, so the crystal may be unstable against one.", "The strongest bonds, judged by their lengths, form separate C₈H₁₂N₄S₂ and ZnCl₄ groups, and the shortest contact between those is H–H at 2.13 Å. That joins two of one kind of part, and not parts of different kinds. Between atoms other than H it is N–Cl at 3.18 Å.", "The formation energy is relative to hcp Zn, graphite, N₂ molecules, H₂ molecules, orthorhombic S₈ and Cl₂ molecules.", "No moments survive from a start with parallel spins.", "The band gap is indirect, from Γ to the zone-boundary point k = (0.5, 0, −0.5). The least direct gap lies at a point near k = (0.42, 0.03, −0.45). Here k is in the reciprocal axes of the conventional cell."]}, "run_times": {"relaxation_and_ground_state": ["The learned potential PET-MAD, first guess at the structure, which DFT may not use (62 atoms): 57 s on 4 vCPUs (AMD EPYC).", "r²SCAN+rVV10 single point, 2 runs (62 atoms, 12 k-points, spin-polarised): 14 to 16 s each on 16 vCPUs (AMD EPYC).", "r²SCAN+rVV10 relaxation, 3 runs (62 atoms): from 29 s (60 k-points, 2 steps) to 64 s (12 k-points, 14 steps) on 16 vCPUs (AMD EPYC), summing to 2.1 min.", "r²SCAN+rVV10 single point with band energies, 3 runs (62 atoms, 18 k-points): from 17 s (bands at 30 k-points) to 35 s (bands at 45 k-points) on 16 vCPUs (AMD EPYC), summing to 75 s.", "Together these used 65 vCPU-minutes."]}}